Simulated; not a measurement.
{"fragment": "Ti(CH3NCH2)(N(CH3)2)2Cp", "formula": "TiC11H22N3", "abbreviations": {"Cp": "cyclopentadienyl, C5H5"}, "face": "C54-TiSi₂(111)", "about": "Part of a network of reactions for the thermal atomic layer deposition of TiSi2 on itself. The slab was cut from the crystal at rev-vdW-DF2's lattice (a = 4.805, b = 8.267, c = 8.541 Å), and is 6.9 Å thick, with its lowest 42% of atoms held and Si outermost. In rev-vdW-DF2 it had the lowest surface energy of 26 endings of 9 low-index faces that aren't polar, each in its smallest cell, at chemical potentials midway between those of the film's equilibria with its two neighbouring solids. In rev-vdW-DF2's tests of this slab with Cl, CO and an adatom, a finer k-mesh than the energies' moved an energy of adsorption by up to 0.01 eV (1.1%), a wider cell (where the site was the same) by 0.006 eV (0.5%), and more held layers by 0.04 eV (3.5%), where the percentages are of those energies' mean size. The film is taken to be this form of the crystal, though it may grow in another, or be amorphous.", "method": "Plane-wave PAW DFT. rev-vdW-DF2 made the structures and vibrations, from starts that learned potentials proposed, and r²SCAN+rVV10, optB88-vdW and RPBE are single points on those structures. optB88-vdW is close kin to rev-vdW-DF2, so their agreement shows little, and RPBE has no dispersion, so it binds large fragments too weakly. A star marks what is adsorbed. Each fragment is alone in its cell on a clean face, where a film that grows is crowded and rough. Energies are electronic, with no zero-point energy unless they say so. The slab is Ti32Si64, with its lowest 40 atoms held, in a cell of 1.82 nm² by 27.5 Å, with a dipole correction. Its k-mesh is 2×2 shifted for structures and 2×2 shifted for energies, which are extrapolated from a Gaussian smearing of 0.2 eV. Each energy had a search for lower electronic states. rev-vdW-DF2's also tested for a magnet, and the other methods have spin only where it found one. Free molecules and solids were relaxed in rev-vdW-DF2 too, in cells and meshes of their own, and each method has one cutoff for them and the slab. Atoms count as bonded within 1.22 times the sum of their covalent radii plus 0.1 Å, and hollows of different stacking aren't told apart. Wavenumbers are with the slab held still, so by the reduced mass the stretch of a bond to one of its atoms is too low, by up to about half where that atom is much the lighter.", "search": "The learned potential PET-MAD relaxed 112 starts, which were made by docking it at random sites. It then tried 96 changes to the lowest. Another learned potential relaxed 144 more starts. DFT relaxed 4 of the proposed structures.", "known_errors": ["Against 9 binding energies of H, O and small molecules on Ru, Rh and Ir, derived from measurements, the mean absolute error was 0.33 eV (29% of the mean size) in rev-vdW-DF2, 0.49 (43%) in r²SCAN+rVV10, 0.33 (29%) in optB88-vdW and 0.29 (25%) in RPBE. In rev-vdW-DF2, all of them were too strong. RPBE's error is mostly that of NH₃ and two alkanes, which it binds too weakly or not at all. In rev-vdW-DF2, 7 differences between them of over 0.2 eV (0.61 on average) were 25% off, and 100% had the right sign. So rev-vdW-DF2 missed our pass mark (0.2 eV and 25%, with differences under 50% off and 85% right in sign). Trends between faces are barely tested. No measured case had a halogen, a precursor or a large ligand, or was on Mo or a compound.", "In all 26 whole reactions that were checked against tabulated enthalpies (of metal halides, carbonyls and RuO₄), all four methods put the way from the gaseous precursor to the film too far uphill, by a mean 1.6 to 1.9 eV a molecule (47% to 57% of the mean size). Their spread doesn't show this error, and how it's shared among the steps is unknown.", "A random 75 early fragments were searched again, about three times as hard and from another seed. In rev-vdW-DF2 that found a state over 0.1 eV lower (3% of a mean formation energy) in 6 of them, by at most 0.8 eV. The larger ones among them had had about 50 to 65 starts on PET-MAD, where later ones have 112."], "first_starts_that_became_something_else_on_PET-MAD": {"Ti(CH3NCH2)(N(CH3)2)(Cp)* + N(CH3)2*": 10, "Ti(N(CH3)2)2(Cp)* + CH3NCH2*": 5, "Ti(CH3N(CH3)CH2NCH3)(N(CH3)2)(Cp)*": 1}, "formation_energy_eV": {"reaction": "Ti(solid) + 11 CH4(g) + 3 NH3(g) → Ti(CH3NCH2)(N(CH3)2)2(Cp)* + 15.5 H2(g)", "rev-vdW-DF2": 8.54, "r²SCAN+rVV10": 9.8, "optB88-vdW": 8.09, "RPBE": 12.75, "range": "4.66 eV, 48% of their mean size (1.71 eV without RPBE)", "signs": "agree"}, "in_rev-vdW-DF2": {"bonded": "C to 1 Si; N to 1 Si", "bonds_to_the_slab_Å": {"C2–Si(s)": [1.99], "N23–Si(s)": [1.97]}, "own_bonds_Å": {"Ti1–N5": 1.92, "C2–N5": 1.44, "N5–C6": 1.47, "Ti1–N14": 1.94, "C10–N14": 1.45, "N14–C15": 1.45, "Ti1–N23": 2.25, "C19–N23": 1.49, "N23–C24": 1.49, "Ti1–C28": 2.36, "Ti1–C30": 2.36, "C28–C30": 1.42, "Ti1–C32": 2.37, "C30–C32": 1.42, "Ti1–C34": 2.4, "C32–C34": 1.42, "Ti1–C36": 2.4, "C28–C36": 1.42, "C34–C36": 1.41}, "bader_charge_e": -0.69, "bader_charges_e": {"Ti1": 1.85, "C2": -0.2, "N5": -1.09, "C6": 0.28, "C10": 0.34, "N14": -1.09, "C15": 0.34, "C19": 0.28, "N23": -1.32, "C24": 0.26, "C28": -0.14, "C30": -0.12, "C32": -0.15, "C34": -0.15, "C36": -0.13}, "work_function_eV": {"clean": 4.68, "with_it": 3.52}, "largest_move_of_a_slab_atom_Å": 0.32, "poses_and_their_eV_above_it_on_the_structures_mesh": [["C to 1 Si; N to 1 Si", 0.0], ["C to 1 Si; N to 1 Si", 0.02], ["C to 1 Si; N to 1 Si", 0.06], ["C to 1 Si; N to 1 Si", 0.18]], "structure_Å": "Ti1 0.00 0.00 3.40; C2 2.84 0.75 2.21; H3 2.68 1.80 2.47; H4 3.83 0.44 2.62; N5 1.80 -0.10 2.73; C6 2.24 -1.50 2.74; H7 2.47 -1.83 1.71; H8 3.16 -1.61 3.34; H9 1.48 -2.17 3.15; C10 -1.05 -1.26 5.89; H11 -1.12 -2.33 6.18; H12 -1.98 -0.99 5.38; H13 -0.99 -0.67 6.82; N14 0.11 -1.04 5.04; C15 1.33 -1.28 5.80; H16 2.22 -1.02 5.23; H17 1.33 -0.67 6.73; H18 1.41 -2.34 6.11; C19 -2.86 -1.11 2.65; H20 -3.24 -0.09 2.50; H21 -3.50 -1.80 2.07; H22 -2.95 -1.38 3.72; N23 -1.45 -1.23 2.20; C24 -1.06 -2.65 2.36; H25 -1.82 -3.31 1.89; H26 -0.10 -2.85 1.85; H27 -0.96 -2.91 3.42; C28 0.56 2.20 4.05; H29 1.58 2.41 4.36; C30 -0.49 1.77 4.89; H31 -0.42 1.59 5.96; C32 -1.64 1.57 4.09; H33 -2.61 1.22 4.43; C34 -1.30 1.90 2.74; H35 -1.96 1.85 1.88; C36 0.05 2.31 2.72; H37 0.60 2.62 1.84; Si(s) 3.00 0.79 0.23; Si(s) -1.38 -0.80 0.28"}, "run_times": ["a search for a fragment's poses with the learned potential PET-MAD (133 atoms): 1,687 s on 16 vCPUs (AMD EPYC).", "relaxations with a learned potential, and not DFT (133 atoms): 21 s on one shared H100.", "rev-vdW-DF2 relaxation of a slab, 5 runs (96 to 133 atoms): 48 to 1,000 s each on 16 vCPUs (AMD EPYC).", "rev-vdW-DF2 single point on a slab, with a search for lower electronic states, 3 runs (96 to 133 atoms): 40 to 305 s each on 16 vCPUs (AMD EPYC).", "r²SCAN+rVV10 single point on a slab, with a search for lower electronic states, 2 runs (96 to 133 atoms): 135 to 165 s each on 16 vCPUs (AMD EPYC).", "optB88-vdW single point on a slab, with a search for lower electronic states, 2 runs (96 to 133 atoms): 49 to 67 s each on 16 vCPUs (AMD EPYC).", "RPBE single point on a slab, with a search for lower electronic states, 2 runs (96 to 133 atoms): 27 to 44 s each on 16 vCPUs (AMD EPYC).", "rev-vdW-DF2 force constants of an adsorbate by finite differences in the DFT code, 7 runs (133 atoms): 927 to 1,848 s each on 16 vCPUs (AMD EPYC)."]}